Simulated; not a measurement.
{"formula": "Ag3Sb4F24", "space_group": "I-43d", "property": "magnetic ground state among collinear orders", "method": {"name": "r²SCAN", "program": "dft", "known_error": "On oxides and halides that come out as metals without a U in our tests, it told rightly whether a magnet has a net moment or is an antiferromagnet in 25 of 44, and gave moments to 32 of 38 that have no magnetic order. Its competing phases and elements may have used one too. Put on one zero, their energies agreed within 0.13 meV per atom in nine of ten, but about one magnetic run in fifty ended in another state."}, "notes": ["The moments are spins alone, and a site's is that within a sphere whose radius is about 0.4 of its atom's shortest bond.", "The values with spin–orbit coupling rest on a further run, with no atom moved and the spins started along c. All the others leave it out.", "Without a U, r²SCAN can turn an insulating oxide or halide with moments into a metal.", "r²SCAN can give a metal moments that are too large, or that the real one lacks, and can choose the wrong order."], "caution": "Some of these results are doubtful; see the notes after them.", "values": {"magnetic_order": "ferromagnetic", "kind_of_order_is_decided_in_this_method": true, "net_moment_μB_per_formula_unit": 1.0, "magnetisation_T": 0.025, "site_moments_μB": {"Ag": 0.26}, "spin_polarisation_at_fermi_level_percent": -100, "whole_band_gap_of_the_insulating_spin_eV": 3.36, "with_spin_orbit": {"sizes_of_spin_moments_μB": {"Ag": 0.25}, "net_spin_moment_μB_per_formula_unit": 0.96}, "without_it_on_the_same_k_points": {"sizes_of_spin_moments_μB": {"Ag": 0.26}, "net_spin_moment_μB_per_formula_unit": 1.0}, "list_of_orders": [{"order": "parallel spins", "energy_meV_per_magnetic_atom": 0}, {"order": "spins opposed in half of the Ag–Ag pairs at 5.78 Å and all at 6.90 Å", "energy_meV_per_magnetic_atom": 5.2}, {"order": "spins opposed in half of the Ag–Ag pairs at 5.78 Å and half at 6.90 Å", "energy_meV_per_magnetic_atom": 5.5}, {"order": "spins opposed in 2/3 of the Ag–Ag pairs at 5.78 Å and half at 6.90 Å", "energy_meV_per_magnetic_atom": 7.3}]}, "structure": {"cell": {"a": 12.349}, "sites": [["Ag", "12a", 0.375, 0, 0.25], ["Sb", "16c", 0.0621, 0.0621, 0.0621], ["F", "48e", 0.0144, 0.4341, 0.3965], ["F", "48e", 0.0125, 0.1348, 0.1865]], "relaxed_in": "r²SCAN", "starting_structure": "a calculated one from the Materials Project"}, "ground_state": {"method": "r²SCAN", "program": "dft", "energy_above_hull_meV_per_atom": 0}, "notes_on_the_results": {"notes": ["By their coarse meshes of k-points, the list's energies can be several meV off.", "The polarisation is averaged over about 0.1 eV, and is negative since it favours the minority spin.", "This is the lowest state found from 11 collinear starts. The list's distances and energies, per Ag, are from rougher runs with fewer k-points, on the structure relaxed from parallel spins. With the full k-points, and relaxed only where that promised a gain, the best other state lies 5.2 meV per Ag higher. The list leaves out further states, from +7.5 up.", "The Ag ions lie on a symmetry axis and, by a rough count from the net moment, may have their d level partly filled. Uniform strains that split it led to no clearly lower state, but no run started from a Jahn–Teller distortion that alternates from ion to ion. So r²SCAN could have missed a gap that needs such a distortion, or an order of the orbitals or charges.", "The ground state's Fermi level lies about 0.3 eV above a gap of about 0.4 eV, with 4 electrons between them for every 62 atoms, and less than 0.1 eV below a gap of about 2.7 eV, with 2 holes between them for every 62 atoms. A functional without exact exchange, or a high symmetry, can spread out a carrier that the real crystal traps. It is a half-metal, with its gap in the majority spin."]}}